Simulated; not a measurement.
{"property": "formation energy and charge levels of a defect in a 2D semiconductor or insulator", "host": "monolayer SnSe₂ (1T)", "formula": "SnSe2", "defect": "an adatom of H", "symbol": "H_ad", "series": ["Adatoms on monolayer SnSe₂, with what is put in changing", "Monolayers with H as an adatom, with the host changing"], "method": "Plane-wave PAW DFT in our DFT code, on a free-standing monolayer that repeats only in its plane, with no symmetry and no vibrations. r²SCAN+rVV10 made 87 rough relaxations in a cell of 36 sites at one k-point, from different sites, remade bonds, random moves and net spins, and from the lowest neutral shapes among 120 relaxations in the learned potential PET-MAD and in another. r²SCAN+rVV10 relaxed the lowest few at each charge in the main cell of 108 sites at Γ, and HSE06, which has no dispersion here, relaxed the lowest few of those, and each charge's shape at the next. r²SCAN+rVV10 also tried HSE06's lowest. rev-vdW-DF2 relaxed only r²SCAN+rVV10's lowest, or failing that HSE06's. Each of these three functionals has its own lattice, which is held. Forces were brought under 0.025 eV/Å. The charges from −2 to +2 were tried. The screened hybrid is a single point on HSE06's structure. It is r²SCAN with a share of exact exchange that follows the sheet's calculated screening, from 10% at short range to 100% at long range. Spin–orbit coupling is only in the values that name it, which are single points with any moment along the normal. Each listed charge's lowest state in the main cell was tested by our DFT code's search for lower electronic states. A charged cell is corrected to a lone defect by our own form of the dielectric-slab correction (after Komsa and others, Phys. Rev. X 4, 031044), with r²SCAN+rVV10's static polarisabilities and the far atoms' potentials.", "lab_check_and_known_error": "This kind missed its lab check for levels, sites and ionisation energies, and passed it for the type of doping. The levels were measured by tunnelling in Mo and W dichalcogenides on substrates, while these sheets are free, and are themselves uncertain by 0.1 to 0.35 eV. With spin–orbit shifts added, HSE06's one-electron levels missed 21 measured depths by 0.30 eV on average (14% of the gap, against a mark of 10%), mostly by being shallower, and ordered 87% of clearly different pairs rightly. Its charge transition levels missed 12 by 0.29 eV (15%), the screened hybrid's by 0.27 (14%), and both ordered only 55% rightly. HSE06 had the measured type of doping in 24 of 26 cases, and the site, shape or spin in 10 of 14, some of them measured on thicker crystals, and two hosts' ionisation energies missed by 3% on average. Before doubtful measurements were set aside those were 25 of 29, 10 of 15 and, for three hosts, 6%. No formation energy was checked against a measurement. In r²SCAN+rVV10, and mostly in Mo and W dichalcogenides, a cell about twice as large moved formation energies and levels by 0.02 eV on average (under 1% of the mean energy or gap), though a shallow carrier's can move by 0.2. In that functional VASP repeated 49 formation energies to 0.02 eV on average (0.7% of their mean size), and 99 levels to under 0.01 eV (0.3% of the gap). In 59 cases from across this kind, a search with three times the starts found an HSE06 state that was over 0.1 eV lower (4% of a typical gap) at 10 of 195 charges, by up to 0.85 eV, though at none in a Mo or W dichalcogenide.", "definitions": "A defect counts as named while its guests stay near their sites and no other atom leaves its own by most of a bond. Other defects of the same atoms, such as swaps, weren't searched in full. Charge transition levels are thermodynamic, between the lowest shapes and spins found at each charge, and include the weakly screened energy of charging a sheet in vacuum. Of the band gaps, only the screened hybrid's and G₀W₀'s have that energy too, so a level just beyond another method's edge (a negative depth) can be inside a free sheet's gap. The screened hybrid's depths can be a few tenths of an eV too large, as its gap is mostly wider than G₀W₀'s and lacks spin–orbit coupling. A substrate or a dielectric would narrow the gap, and make donors and acceptors shallower. A carrier spreads over the cell if its mean weight on the outer half of the atoms is over 60% of that on all. A charge that is only such a carrier isn't counted, and a method that doesn't hold a charge has no value for its levels. A defect that is positive at mid-gap acts as a donor, and one that is negative as an acceptor, while a neutral one may still be a deep trap. There two charges are given where a level lies within 0.1 eV, and a neutral defect's spread carrier counts as given up. The screening length is 2π times the in-plane polarisability. One-electron levels are Kohn–Sham eigenvalues above that method's valence band, aligned by the far atoms with no charge correction. They're among the ten bands on either side of the last filled one, less those that spread over the cell. Without spin or spin–orbit coupling each holds two electrons. HSE06's solid reservoirs have r²SCAN+rVV10's cells, which are scaled to its own minimum unless they hold layers, chains or molecules. In a limit that is rich in one of the host's elements, the monolayer sets the other's, and no further compound is considered. A method in which the monolayer is unstable against its elements has no such limits. Heights count from the bent sheet, and nearest atoms are in Å from the defect's middle, with z along the normal. Moments are Hirshfeld's. A small v is a vacancy.", "notes": ["At the charge +2, r²SCAN+rVV10 didn't hold a further hole at the defect.", "At the charge -2, r²SCAN+rVV10 didn't hold a further electron at the defect."], "host_values": {"lattice_constants_Å": {"HSE06": [3.823], "r²SCAN+rVV10": [3.815], "rev-vdW-DF2": [3.848]}, "bonds_in_HSE06_Å": {"Sn–Se": [2.7]}, "band_gap_eV": {"HSE06": 1.52, "screened hybrid": 2.36, "r²SCAN+rVV10": 1.1, "rev-vdW-DF2": 0.71, "r²SCAN+rVV10 with spin–orbit coupling": 1.08, "G₀W₀ from r²SCAN, on HSE06's structure": 2.19}, "valence_band_from_the_vacuum_eV": {"HSE06": -6.58, "screened hybrid": -7.05, "r²SCAN+rVV10": -6.34, "rev-vdW-DF2": -6.17, "r²SCAN+rVV10 with spin–orbit coupling": -6.29}, "static_screening_length_in_r²SCAN+rVV10_Å": 57.8, "carriers_trapped_by_the_perfect_sheet": {"about": "In the same cells and methods, the sheet with no defect was searched for a pair of holes or of electrons that traps itself, from joined atoms and broken bonds, and in HSE06 for a single carrier, from a few distortions. A positive depth means that they are lower trapped than in the band, and a negative one that the state is metastable. No barrier to trapping was calculated, and none of this was checked against a measurement.", "states": [{"carriers": "two holes", "structure_in_HSE06": "Of the host's atoms, these have drawn together: Se–Se from 3.82 to 2.39 Å. Of the host's atoms, these have drawn apart: Se–Sn from 2.70 to 3.85 Å (×2). The sheet bends by 0.2 Å across the cell.", "transition": "(+2/0)", "above_the_valence_band_eV": {"HSE06": -0.08, "screened hybrid": 0.24, "r²SCAN+rVV10": -0.44}}]}, "formation_energy_eV_per_formula_unit": {"HSE06": -1.22, "r²SCAN+rVV10": -1.11, "rev-vdW-DF2": -0.81}}, "formation_energy_when_neutral_eV": {"caution": "Some of these results are doubtful; see the notes after them.", "from H₂ gas": {"HSE06": 0.77, "r²SCAN+rVV10": 0.7, "rev-vdW-DF2": 0.44}, "notes_on_the_results": {"caution": ["A carrier spreads over the cell, so this value depends on the cell's size. In r²SCAN+rVV10 it moves by +0.16 eV from Γ to the zone's boundary."]}}, "energy_released_as_the_free_neutral_atom_joins_the_sheet_eV": {"HSE06": 1.49, "r²SCAN+rVV10": 1.64, "rev-vdW-DF2": 1.99}, "charge_with_the_Fermi_level_at_mid_gap": {"HSE06": "+1", "screened hybrid": "+1", "r²SCAN+rVV10": "+1", "rev-vdW-DF2": "+1"}, "charges_stable_within_the_gap": {"HSE06": [1, 0], "screened hybrid": [1, 0, -1]}, "charge_transition_levels": [{"transition": "(+1/0)", "caution": "Some of these results are doubtful; see the notes after them.", "from_the_vacuum_eV": {"HSE06": -5.41, "screened hybrid": -5.43, "r²SCAN+rVV10": -5.56, "rev-vdW-DF2": -5.77, "r²SCAN+rVV10 with spin–orbit coupling": -5.55}, "above_the_valence_band_eV": {"HSE06": 1.17, "screened hybrid": 1.61, "r²SCAN+rVV10": 0.78, "rev-vdW-DF2": 0.4, "r²SCAN+rVV10 with spin–orbit coupling": 0.75}, "below_the_conduction_band_eV": {"HSE06": 0.35, "screened hybrid": 0.75, "r²SCAN+rVV10": 0.33, "rev-vdW-DF2": 0.31, "r²SCAN+rVV10 with spin–orbit coupling": 0.33}, "notes_on_the_results": {"caution": ["A carrier spreads over the cell, so this is a shallow, band-like level whose depth is mostly set by the cell's size, above all in the screened hybrid. In r²SCAN+rVV10 it moves by +0.15 eV from Γ to the zone's boundary."]}}, {"transition": "(0/-1)", "caution": "Some of these results are doubtful; see the notes after them.", "from_the_vacuum_eV": {"HSE06": -4.99, "screened hybrid": -5.02}, "above_the_valence_band_eV": {"HSE06": 1.59, "screened hybrid": 2.02}, "below_the_conduction_band_eV": {"HSE06": -0.07, "screened hybrid": 0.34}, "notes_on_the_results": {"caution": ["A carrier spreads over the cell at one of the two charges, so this value depends on the cell's size."]}}], "agreement_of_the_methods": "HSE06, r²SCAN+rVV10 and rev-vdW-DF2 agree on the sign of the formation energy from the elements, and span 0.33 eV, or 43% of the largest. HSE06, screened hybrid, r²SCAN+rVV10 and rev-vdW-DF2 agree on its charge at mid-gap. From the vacuum, the 4 functionals' (+1/0) levels span 0.36 eV, or 24% of HSE06's gap. From the vacuum, the 2 functionals' (0/-1) levels span 0.03 eV, or 2% of HSE06's gap.", "states": [{"charge": 1, "method": "HSE06", "net_spin_μB": 0, "structure": "One H lies 1.06 Å beyond the sheet's outer plane of atoms, leaning from its nearest atom, with 1 Se at 1.47 Å. Of the host's atoms, these have drawn apart: Se–Sn from 2.70 to 3.42 Å.", "Bader_charges_e": ["H -0.03"], "one_electron_levels_in_the_gap_eV": {"HSE06": [], "r²SCAN+rVV10 with spin–orbit coupling": []}, "charge_correction_eV": 0.56, "nearest_atoms": ["H 0.00 0.00 2.69", "Se 0.00 -1.20 1.85", "Se 1.94 2.04 1.67", "Se -1.95 2.04 1.67", "Sn 1.95 -0.16 0.14", "Sn -1.95 -0.16 0.14", "Sn 0.00 3.13 0.11", "Se 0.00 0.87 -1.40"], "next_states_found": [{"higher_by_eV": {"HSE06": 0.05}, "net_spin_μB": 0, "structure": "One H lies 0.39 Å beyond the sheet's outer plane of atoms, leaning from its nearest atom, with 1 Se at 1.48 Å. Of the host's atoms, these have drawn apart: Se–Sn from 2.70 to 3.75 Å. The sheet bends by 0.2 Å across the cell."}]}, {"charge": 0, "method": "HSE06", "net_spin_μB": 1, "structure": "One H lies 0.98 Å beyond the sheet's outer plane of atoms, leaning from its nearest atom, with 1 Se at 1.47 Å. Of the host's atoms, these have drawn apart: Se–Sn from 2.70 to 3.34 Å.", "largest_moments_μB": ["Sn 0.06"], "Bader_charges_e": ["H -0.03"], "electrons_spread_over_the_cell": 1, "one_electron_levels_in_the_gap_eV": {"HSE06": [], "r²SCAN+rVV10 with spin–orbit coupling": []}, "nearest_atoms": ["H 0.00 0.00 2.59", "Se 0.00 -1.25 1.82", "Se -1.93 2.00 1.64", "Se 1.93 2.00 1.64", "Sn 1.95 -0.20 0.11", "Sn -1.95 -0.20 0.11", "Sn 0.00 3.09 0.08", "Se 0.00 0.84 -1.42", "Se -3.83 -1.37 1.61", "Se 3.83 -1.38 1.61"], "next_states_found": [{"higher_by_eV": {"HSE06": 0.05}, "net_spin_μB": 1, "structure": "One H lies 0.35 Å beyond the sheet's outer plane of atoms, leaning from its nearest atom, with 1 Se at 1.48 Å. Of the host's atoms, these have drawn apart: Se–Sn from 2.70 to 3.71 Å. The sheet bends by 0.2 Å across the cell."}]}, {"charge": -1, "method": "HSE06", "net_spin_μB": 0, "structure": "One H lies 0.72 Å beyond the sheet's outer plane of atoms, leaning from its nearest atom, with 1 Se at 1.50 Å.", "Bader_charges_e": ["H -0.05"], "one_electron_levels_in_the_gap_eV": {"HSE06": ["1.03: filled, 67% on Se, 30% on Sn"]}, "charge_correction_eV": 0.51, "nearest_atoms": ["H 0.00 0.00 2.32", "Se -0.01 -1.40 1.78", "Se 1.91 1.77 1.57", "Se -1.94 1.77 1.58", "Sn 1.95 -0.46 0.02", "Sn -1.98 -0.46 0.03", "Sn -0.01 2.85 0.01", "Se -0.02 0.63 -1.49"]}], "lowest_neutral_shapes_of_the_search": [{"method": "r²SCAN+rVV10, roughly, in the small cell", "above_the_lowest_eV": 0.0, "net_spin_μB": 1, "structure": "One H lies 0.87 Å beyond the sheet's outer plane of atoms, leaning from its nearest atom, with 1 Se at 1.48 Å."}, {"method": "r²SCAN+rVV10, roughly, in the small cell", "above_the_lowest_eV": 0.12, "net_spin_μB": 1, "structure": "One H lies 0.40 Å beyond the sheet's outer plane of atoms, leaning from its nearest atom, with 1 Se at 1.48 Å. Of the host's atoms, these have drawn apart: Se–Sn from 2.71 to 3.52 Å."}, {"method": "r²SCAN+rVV10, roughly, in the small cell", "above_the_lowest_eV": 0.29, "net_spin_μB": 1, "structure": "One H lies 1.41 Å beyond the sheet's outer plane of atoms, in line with a site of Se along the normal, with 1 Se at 1.47 Å."}], "run_times": ["r²SCAN+rVV10 single point in our DFT code (36 atoms): 18 s on 4 vCPUs (AMD EPYC).", "r²SCAN+rVV10 rough relaxations of the search, up to eight in turn, in our DFT code, 15 runs (37 atoms): 50 to 4,995 s each on 4 vCPUs (AMD EPYC, Intel Xeon).", "relaxations with a learned potential, and not DFT (37 atoms): 15 s on one shared H100.", "relaxations with the learned potential PET-MAD, and not DFT (37 atoms): 109 s on 16 vCPUs (AMD EPYC).", "r²SCAN+rVV10 single point in our DFT code, 4 runs (108 to 109 atoms): 64 to 196 s each on 16 vCPUs (AMD EPYC).", "r²SCAN+rVV10 relaxation in our DFT code, 14 runs (109 atoms): 171 to 777 s each on 16 vCPUs (AMD EPYC, Intel Xeon).", "HSE06 single point in our DFT code (108 atoms): 17 s on one H200.", "HSE06 relaxation in our DFT code, 7 runs (109 atoms): 15 to 45 s each on one H200.", "HSE06 relaxation in our DFT code (109 atoms): 40 s on one H100.", "HSE06 search for a lower electronic state in our DFT code, 3 runs (109 atoms): 45 to 61 s each on one H200.", "HSE06 search for a lower electronic state in our DFT code, in which at least one calculation stopped for want of memory, 2 runs (109 atoms): 1,702 to 5,055 s each on 16 vCPUs (Intel Xeon).", "HSE06 search for a lower electronic state in our DFT code (109 atoms): 75 s on one H100.", "r²SCAN+rVV10 search for a lower electronic state in our DFT code, 3 runs (109 atoms): 334 to 743 s each on 16 vCPUs (AMD EPYC, Intel Xeon).", "r²SCAN+rVV10 search for a lower electronic state in our DFT code, in which at least one calculation stopped for want of memory (109 atoms): 153 s on 16 vCPUs (AMD EPYC 9R45).", "r²SCAN+rVV10 search for a lower electronic state in our DFT code (109 atoms): 24 s on one H100.", "screened hybrid single point in our DFT code (108 atoms): 58 s on one H200.", "screened hybrid single point with a search for a lower electronic state in our DFT code, 2 runs (109 atoms): 59 to 166 s each on one H200.", "rev-vdW-DF2 single point in our DFT code (108 atoms): 41 s on 16 vCPUs (AMD EPYC).", "rev-vdW-DF2 relaxation with a search for a lower electronic state in our DFT code, 3 runs (109 atoms): 197 to 381 s each on 16 vCPUs (AMD EPYC).", "r²SCAN+rVV10 spin–orbit single point in our DFT code (108 atoms): 20 s on one H200.", "r²SCAN+rVV10 spin–orbit single point with a search for a lower electronic state in our DFT code, 2 runs (109 atoms): 17 to 44 s each on one H200.", "HSE06 search for a lower electronic state in our DFT code (109 atoms): 1,243 s on 60 vCPUs (Intel Xeon).", "screened hybrid single point with a search for a lower electronic state in our DFT code (109 atoms): 73 s on one H100."]}